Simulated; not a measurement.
{"material": "Cr(110) on Y₂SiO₅(001) (X2 oxyorthosilicate structure)", "family": "metal films on oxides and halides", "design": {"metal": "Cr(110)", "substrate": "Y2SiO5(001)"}, "interface": "Cr(110) on Y₂SiO₅(001) (X2 oxyorthosilicate structure)", "metal_structure": "bcc", "model": "A clean film on a clean face, at 0 K. It is strained to a common cell with at least six of its atoms to a layer, and never to a smaller one or a multiple of that, even where the two lattices match, so it usually meets the face at many different sites. The work of adhesion is the work to part them, or twice the metal's surface energy if that is less. The contact angle follows from it by the Young–Dupré equation.", "method": "r²SCAN+rVV10 with PAW at 450 eV, in our DFT code. The learned potential PET-MAD searched for the face's reconstruction and the film's placing, and DFT relaxed the lowest that it found, with the ceramic's lower half held and the film's outer layers rigid. There is no dipole correction. Each material's crystal and surface energy, and an insulator's band edges, were calculated once beforehand, and aren't among this design's timed runs.", "check_against_measurements": {"summary": "The work of adhesion was compared with published wetting, mostly read at second hand (Harding 1970, Ogino 1973, Li 1992, Gladkikh 2015, and others). Nearly all is of liquid drops, whose works were divided by 0.78, the median ratio of the liquids' measured tensions to the calculated surface energies. On 46 pairs, changes were 0.73 J/m² off, against 0.84 for predicting none, but changes of substrate alone were no better than predicting none, and Fe, Co and Ni on silica came out about 1 J/m² too low. So the least change is supported only for a change of metal. A single contact angle, fitted to all pairs, does better, at 0.60. Pairs that reacted in the laboratory were left out, though some are allowed here, such as Ti on MgO. The angle was not scored, and the height and the barrier are unchecked. Three pairs that were found later, on Y₂O₃ and BaTiO₃, were missed by 0.4 to 0.6 J/m², and leave those figures nearly as they are. Only 16 of the listed crystals were compared, so the rest are unchecked, as are films of Sb, Bi and compounds.", "properties": {"work of adhesion": {"bar": "missed, with an error in a change of 0.73 J/m² where at most 0.45 was allowed, and 73% of signs right where 80% were needed", "least_change_taken_as_resolved": "0.8 J/m²"}}, "failed": {"a work of adhesion's change between two substrates": "an error in a change of 0.68 J/m², against a bar of 0.45 and 0.60 for predicting no change"}}, "warnings": ["This method makes chromium far too magnetic, with 2.4 to 2.8 μB inside test films and a lattice constant of 2.945 Å in our DFT code, and 2.7 μB and 2.950 Å for the crystal in VASP, against a measured 0.62 μB and 2.884 Å (as quoted by Harris-Lee et al. 2021, arXiv:2103.02532). Held nonmagnetic, in cells of other strains, its surface energy was a quarter higher, and its work to part about 0.1 J/m² higher on three oxides and 1.0 higher on one nitride. So its values needn't be real chromium's.", "The pair was screened for reactions by a potential with no spin, which can miss this metal's."], "work_of_adhesion_J_per_m2": 1.39, "work_to_part_J_per_m2": 1.39, "work_to_part_before_sides_relax_J_per_m2": 2.36, "work_to_part_by_PET_MAD_J_per_m2": 1.19, "contact_angle_degrees": 124, "metal_surface_energy_J_per_m2": 3.13, "ceramic_surface_energy_mean_of_both_faces_J_per_m2": 1.57, "first_layer_above_highest_ceramic_atom_angstrom": 1.26, "first_layer_to_nearest_ceramic_atom": {"Cr–Y": {"least_angstrom": 2.69, "mean_angstrom": 3.4}, "Cr–O": {"least_angstrom": 1.97, "mean_angstrom": 2.84}, "Cr–Si": {"least_angstrom": 3.18, "mean_angstrom": 4.25}}, "in_the_top_angstrom_of_a_cell_of_the_bare_face": "4 O and 1 Y", "area_angstrom2": 144.6, "film_principal_strains": [-0.0018, -0.016], "angle_as_laid_between_film_shortest_in_plane_bond_and_face_shortest_repeat_degrees": 0.0, "k_mesh": [2, 2, 1], "electron_barrier_with_HSE06_edges_eV": 2.6, "ceramic_HSE06_gap_on_its_mesh_eV": 6.59, "barrier_range_over_the_middle_atoms_eV": 0.71, "barrier_definition": "The bulk's HSE06 conduction edge, lined up on the electrostatic potential at the slab's middle atoms, less the slab's r²SCAN+rVV10 Fermi level. The range is the span of those atoms' line-ups. That span is between single sites of a thin, relaxed slab, and isn't the mean's error. In 173 test designs the innermost atoms alone moved the mean by at most about 0.25 eV.", "bulk_HSE06_and_r2SCAN_edges_seconds_on_16_CPUs": 223, "crystals": ["Y₂SiO₅ is indexed in C2/c, with a = 14.403 Å, b = 6.693 Å, c = 10.373 Å, β = 122.2°, as DFT relaxed it. It started from the Crystallography Open Database's entry 1542007, which PET-MAD relaxed first."], "structure_relaxed_by_PET_MAD": {"cell_angstrom": [[-10.761, 6.069, 0.0], [-2.3, -12.139, 0.0], [0.0, 0.0, 26.743]], "elements": ["Y", "Y", "Y", "O", "O", "O", "O", "O", "O", "O", "O", "O", "Y", "Y", "Y", "O", "O", "O", "O", "O", "O", "Si", "Si", "Si", "Si", "Si", "Si", "O", "O", "O", "O", "O", "O", "Y", "Y", "Y", "O", "O", "O", "O", "O", "O", "O", "O", "O", "Y", "Y", "Y", "Y", "Y", "Y", "O", "O", "O", "O", "O", "O", "O", "O", "O", "Y", "Y", "Y", "O", "O", "O", "O", "O", "O", "Si", "Si", "Si", "Si", "Si", "Si", "O", "O", "O", "O", "O", "O", "Y", "Y", "Y", "O", "O", "O", "O", "O", "O", "O", "O", "O", "Y", "Y", "Y", "Cr", "Cr", "Cr", "Cr", "Cr", "Cr", "Cr", "Cr", "Cr", "Cr", "Cr", "Cr", "Cr", "Cr", "Cr", "Cr", "Cr", "Cr", "Cr", "Cr", "Cr", "Cr", "Cr", "Cr", "Cr", "Cr", "Cr", "Cr", "Cr", "Cr", "Cr", "Cr", "Cr", "Cr", "Cr", "Cr", "Cr", "Cr", "Cr", "Cr", "Cr", "Cr", "Cr", "Cr", "Cr", "Cr", "Cr", "Cr", "Cr", "Cr", "Cr", "Cr", "Cr", "Cr", "Cr", "Cr", "Cr", "Cr", "Cr", "Cr", "Cr", "Cr", "Cr", "Cr", "Cr", "Cr", "Cr", "Cr", "Cr", "Cr", "Cr", "Cr", "Cr", "Cr", "Cr", "Cr", "Cr", "Cr", "Cr", "Cr", "Cr", "Cr", "Cr", "Cr", "Cr", "Cr", "Cr", "Cr", "Cr", "Cr", "Cr", "Cr", "Cr", "Cr", "Cr", "Cr"], "positions_angstrom": [[-3.881, -7.128, 5.669], [-9.522, 5.011, 5.669], [-6.701, -1.059, 5.669], [-8.947, -0.247, 5.5], [-6.126, -6.316, 5.5], [-1.006, -0.247, 5.5], [-2.956, -9.04, 5.752], [-8.597, 3.099, 5.752], [-5.777, -2.97, 5.752], [-11.09, -5.138, 6.25], [-5.97, 0.931, 6.25], [-3.149, -5.138, 6.25], [-7.146, -4.426, 6.514], [-4.325, -10.495, 6.514], [-9.966, 1.644, 6.514], [-10.925, -1.92, 6.462], [-8.105, -7.99, 6.462], [-2.985, -1.92, 6.462], [-8.233, -2.395, 6.711], [-5.413, -8.464, 6.711], [-11.054, 3.674, 6.711], [-9.483, -1.318, 6.63], [-6.663, -7.388, 6.63], [-1.542, -1.318, 6.63], [-10.447, -5.522, 7.696], [-5.326, 0.547, 7.696], [-2.506, -5.522, 7.696], [-2.897, -7.14, 7.769], [-10.838, -7.14, 7.769], [-5.717, -1.07, 7.769], [-8.87, -5.231, 7.824], [-3.75, 0.838, 7.824], [-11.691, 0.838, 7.824], [-12.323, -3.008, 7.683], [-7.203, 3.062, 7.683], [-4.382, -3.008, 7.683], [-9.261, -0.473, 8.027], [-6.441, -6.542, 8.027], [-1.32, -0.473, 8.027], [-6.436, -3.737, 8.432], [-3.616, -9.806, 8.432], [-9.256, 2.332, 8.432], [-11.341, -4.798, 8.832], [-6.22, 1.272, 8.832], [-3.4, -4.798, 8.832], [-7.558, -1.705, 9.018], [-4.737, -7.774, 9.018], [-10.378, 4.365, 9.018], [-7.408, -5.261, 9.65], [-2.313, 0.818, 9.629], [-10.233, 0.826, 9.663], [-11.623, -2.132, 9.59], [-8.782, -8.299, 9.621], [-3.68, -2.208, 9.592], [-8.507, -3.217, 10.375], [-5.773, -9.358, 10.349], [-0.6, -3.274, 10.481], [-8.35, -0.16, 10.579], [-5.666, -6.585, 10.767], [-0.552, -0.391, 10.618], [-10.587, -3.898, 10.877], [-5.515, 2.092, 10.939], [-2.707, -3.949, 10.814], [-3.293, -7.882, 10.829], [-8.876, 4.242, 10.837], [-6.062, -1.824, 10.863], [-9.316, -5.939, 10.812], [-4.188, 0.095, 10.867], [-1.359, -5.96, 10.973], [-1.719, -7.579, 10.812], [-9.597, -7.57, 10.802], [-4.485, -1.525, 10.817], [-5.431, -5.688, 12.119], [-2.59, -11.691, 11.994], [-8.231, 0.449, 12.086], [-6.779, -4.751, 11.97], [-3.897, -10.693, 11.934], [-9.628, 1.341, 12.124], [-11.903, -5.056, 12.19], [-6.888, 1.18, 12.498], [-4.026, -4.977, 12.246], [-7.501, -2.694, 12.376], [-4.874, -8.727, 12.29], [-10.31, 3.488, 12.375], [-11.679, -2.177, 12.069], [-8.766, -8.085, 12.113], [-3.607, -2.112, 12.068], [-9.342, -3.921, 13.024], [-4.139, 1.907, 13.083], [-0.944, -3.493, 13.999], [-8.636, -0.844, 13.058], [-5.841, -6.711, 13.383], [-0.749, -0.646, 13.157], [-8.404, -6.064, 12.961], [-3.051, -0.135, 12.918], [-10.922, -0.369, 12.957], [-17.002, 0.418, 15.267], [-13.397, -1.459, 15.304], [-20.308, 2.305, 14.82], [-18.397, -2.109, 15.397], [-14.836, -4.058, 15.347], [-22.014, -0.023, 15.297], [-20.03, -4.495, 15.097], [-16.289, -6.653, 15.562], [-12.705, -8.762, 15.354], [-21.416, -7.112, 15.131], [-17.854, -9.012, 15.26], [-14.129, -11.08, 15.315], [-18.014, 2.684, 15.379], [-14.263, 0.658, 15.276], [-10.831, -1.304, 15.541], [-19.488, 0.24, 15.566], [-15.803, -1.678, 15.239], [-12.236, -3.935, 15.318], [-20.979, -2.375, 15.282], [-17.28, -4.136, 14.9], [-13.816, -6.349, 15.151], [-22.367, -4.832, 15.364], [-18.815, -6.968, 15.277], [-15.247, -8.872, 15.317], [-18.742, 1.52, 17.255], [-15.152, -0.517, 17.17], [-11.534, -2.627, 17.17], [-20.242, -1.097, 17.239], [-16.594, -3.042, 17.199], [-13.04, -5.107, 17.172], [-21.657, -3.599, 17.198], [-18.139, -5.565, 17.147], [-14.478, -7.637, 17.205], [-23.133, -6.105, 17.238], [-19.593, -8.097, 17.19], [-15.978, -10.155, 17.168], [-16.19, 1.722, 17.164], [-12.633, -0.281, 17.251], [-19.768, 3.747, 17.198], [-17.63, -0.821, 17.199], [-14.095, -2.808, 17.163], [-21.294, 1.214, 17.218], [-19.109, -3.345, 17.136], [-15.563, -5.294, 17.214], [-11.996, -7.348, 17.184], [-20.603, -5.845, 17.152], [-17.063, -7.889, 17.233], [-13.451, -9.9, 17.244], [-16.944, 0.465, 19.16], [-13.357, -1.558, 19.16], [-20.532, 2.488, 19.16], [-18.416, -2.064, 19.16], [-14.829, -4.087, 19.16], [-22.003, -0.041, 19.16], [-19.888, -4.593, 19.16], [-16.301, -6.616, 19.16], [-12.714, -8.639, 19.16], [-21.36, -7.122, 19.16], [-17.773, -9.145, 19.16], [-14.186, -11.168, 19.16], [-18.002, 2.741, 19.16], [-14.415, 0.718, 19.16], [-10.828, -1.305, 19.16], [-19.474, 0.212, 19.16], [-15.887, -1.811, 19.16], [-12.3, -3.834, 19.16], [-20.946, -2.317, 19.16], [-17.359, -4.34, 19.16], [-13.772, -6.363, 19.16], [-22.417, -4.846, 19.16], [-18.83, -6.869, 19.16], [-15.243, -8.892, 19.16], [-18.738, 1.477, 21.243], [-15.151, -0.546, 21.243], [-11.564, -2.57, 21.243], [-20.21, -1.052, 21.243], [-16.623, -3.075, 21.243], [-13.036, -5.098, 21.243], [-21.682, -3.581, 21.243], [-18.094, -5.604, 21.243], [-14.507, -7.627, 21.243], [-23.153, -6.11, 21.243], [-19.566, -8.133, 21.243], [-15.979, -10.156, 21.243], [-16.209, 1.73, 21.243], [-12.622, -0.294, 21.243], [-19.796, 3.753, 21.243], [-17.68, -0.799, 21.243], [-14.093, -2.822, 21.243], [-21.267, 1.224, 21.243], [-19.152, -3.328, 21.243], [-15.565, -5.351, 21.243], [-11.978, -7.374, 21.243], [-20.624, -5.857, 21.243], [-17.037, -7.88, 21.243], [-13.45, -9.903, 21.243]]}, "structure_relaxed_by_DFT": {"cell_angstrom": [[-10.761, 6.069, 0.0], [-2.3, -12.139, 0.0], [0.0, 0.0, 26.743]], "elements": ["Y", "Y", "Y", "O", "O", "O", "O", "O", "O", "O", "O", "O", "Y", "Y", "Y", "O", "O", "O", "O", "O", "O", "Si", "Si", "Si", "Si", "Si", "Si", "O", "O", "O", "O", "O", "O", "Y", "Y", "Y", "O", "O", "O", "O", "O", "O", "O", "O", "O", "Y", "Y", "Y", "Y", "Y", "Y", "O", "O", "O", "O", "O", "O", "O", "O", "O", "Y", "Y", "Y", "O", "O", "O", "O", "O", "O", "Si", "Si", "Si", "Si", "Si", "Si", "O", "O", "O", "O", "O", "O", "Y", "Y", "Y", "O", "O", "O", "O", "O", "O", "O", "O", "O", "Y", "Y", "Y", "Cr", "Cr", "Cr", "Cr", "Cr", "Cr", "Cr", "Cr", "Cr", "Cr", "Cr", "Cr", "Cr", "Cr", "Cr", "Cr", "Cr", "Cr", "Cr", "Cr", "Cr", "Cr", "Cr", "Cr", "Cr", "Cr", "Cr", "Cr", "Cr", "Cr", "Cr", "Cr", "Cr", "Cr", "Cr", "Cr", "Cr", "Cr", "Cr", "Cr", "Cr", "Cr", "Cr", "Cr", "Cr", "Cr", "Cr", "Cr", "Cr", "Cr", "Cr", "Cr", "Cr", "Cr", "Cr", "Cr", "Cr", "Cr", "Cr", "Cr", "Cr", "Cr", "Cr", "Cr", "Cr", "Cr", "Cr", "Cr", "Cr", "Cr", "Cr", "Cr", "Cr", "Cr", "Cr", "Cr", "Cr", "Cr", "Cr", "Cr", "Cr", "Cr", "Cr", "Cr", "Cr", "Cr", "Cr", "Cr", "Cr", "Cr", "Cr", "Cr", "Cr", "Cr", "Cr", "Cr"], "positions_angstrom": [[-3.881, -7.128, 5.669], [-9.522, 5.011, 5.669], [-6.701, -1.059, 5.669], [-8.947, -0.247, 5.5], [-6.126, -6.316, 5.5], [-1.006, -0.247, 5.5], [-2.956, -9.04, 5.752], [-8.597, 3.099, 5.752], [-5.777, -2.97, 5.752], [-11.09, -5.138, 6.25], [-5.97, 0.931, 6.25], [-3.149, -5.138, 6.25], [-7.146, -4.426, 6.514], [-4.325, -10.495, 6.514], [-9.966, 1.644, 6.514], [-10.925, -1.92, 6.462], [-8.105, -7.99, 6.462], [-2.985, -1.92, 6.462], [-8.233, -2.395, 6.711], [-5.413, -8.464, 6.711], [-11.054, 3.674, 6.711], [-9.483, -1.318, 6.63], [-6.663, -7.388, 6.63], [-1.542, -1.318, 6.63], [-10.447, -5.522, 7.696], [-5.326, 0.547, 7.696], [-2.506, -5.522, 7.696], [-2.897, -7.14, 7.769], [-10.838, -7.14, 7.769], [-5.717, -1.07, 7.769], [-8.87, -5.231, 7.824], [-3.75, 0.838, 7.824], [-11.691, 0.838, 7.824], [-12.323, -3.008, 7.683], [-7.203, 3.062, 7.683], [-4.382, -3.008, 7.683], [-9.261, -0.473, 8.027], [-6.441, -6.542, 8.027], [-1.32, -0.473, 8.027], [-6.436, -3.737, 8.432], [-3.616, -9.806, 8.432], [-9.256, 2.332, 8.432], [-11.341, -4.798, 8.832], [-6.22, 1.272, 8.832], [-3.4, -4.798, 8.832], [-7.558, -1.705, 9.018], [-4.737, -7.774, 9.018], [-10.378, 4.365, 9.018], [-7.435, -5.272, 9.652], [-2.324, 0.82, 9.628], [-10.253, 0.821, 9.66], [-11.595, -2.081, 9.563], [-8.785, -8.294, 9.622], [-3.697, -2.214, 9.594], [-8.503, -3.227, 10.321], [-5.764, -9.362, 10.291], [-0.635, -3.282, 10.453], [-8.321, -0.124, 10.568], [-5.69, -6.652, 10.822], [-0.55, -0.426, 10.606], [-10.591, -3.885, 10.883], [-5.48, 2.128, 10.97], [-2.744, -3.95, 10.829], [-3.284, -7.883, 10.765], [-8.879, 4.198, 10.834], [-6.07, -1.84, 10.852], [-9.364, -5.931, 10.775], [-4.219, 0.105, 10.848], [-1.376, -5.948, 10.986], [-1.719, -7.562, 10.787], [-9.605, -7.57, 10.803], [-4.496, -1.516, 10.817], [-5.476, -5.715, 12.151], [-2.593, -11.699, 11.969], [-8.282, 0.478, 12.075], [-6.832, -4.795, 11.985], [-3.888, -10.693, 11.872], [-9.695, 1.331, 12.097], [-11.896, -5.082, 12.173], [-6.973, 1.252, 12.571], [-4.079, -4.973, 12.245], [-7.548, -2.715, 12.332], [-4.87, -8.727, 12.248], [-10.402, 3.489, 12.325], [-11.7, -2.183, 12.048], [-8.757, -8.028, 12.121], [-3.6, -2.077, 12.068], [-9.378, -3.854, 12.918], [-4.143, 1.986, 12.962], [-0.939, -3.385, 14.038], [-8.657, -0.827, 13.036], [-5.783, -6.698, 13.475], [-0.752, -0.638, 13.149], [-8.577, -5.956, 12.977], [-3.086, -0.065, 12.91], [-10.948, -0.413, 12.984], [-17.064, 0.553, 15.292], [-13.309, -1.413, 15.359], [-20.452, 2.507, 14.842], [-18.468, -1.95, 15.402], [-14.826, -3.944, 15.393], [-21.997, 0.039, 15.319], [-19.892, -4.52, 14.692], [-16.355, -6.476, 15.607], [-12.736, -8.625, 15.416], [-21.382, -7.055, 15.082], [-17.828, -8.991, 15.342], [-14.121, -10.995, 15.391], [-18.02, 2.834, 15.446], [-14.379, 0.85, 15.276], [-10.833, -1.215, 15.595], [-19.524, 0.312, 15.649], [-15.819, -1.634, 15.252], [-12.28, -3.715, 15.304], [-20.991, -2.241, 15.33], [-17.29, -4.184, 14.948], [-13.866, -6.268, 15.186], [-22.354, -4.751, 15.444], [-18.82, -6.724, 15.341], [-15.316, -8.723, 15.338], [-18.75, 1.604, 17.506], [-15.166, -0.416, 17.426], [-11.575, -2.481, 17.484], [-20.248, -0.961, 17.506], [-16.636, -2.953, 17.419], [-13.053, -4.99, 17.432], [-21.678, -3.466, 17.462], [-18.146, -5.45, 17.444], [-14.523, -7.514, 17.473], [-23.149, -5.996, 17.494], [-19.604, -7.996, 17.447], [-16.003, -10.028, 17.437], [-16.219, 1.839, 17.445], [-12.652, -0.161, 17.486], [-19.798, 3.852, 17.474], [-17.666, -0.695, 17.482], [-14.114, -2.692, 17.444], [-21.312, 1.351, 17.472], [-19.154, -3.233, 17.389], [-15.573, -5.21, 17.48], [-12.016, -7.252, 17.443], [-20.623, -5.745, 17.418], [-17.07, -7.774, 17.496], [-13.479, -9.784, 17.499], [-16.964, 0.583, 19.562], [-13.377, -1.44, 19.562], [-20.551, 2.606, 19.562], [-18.436, -1.946, 19.562], [-14.849, -3.969, 19.562], [-22.023, 0.077, 19.562], [-19.908, -4.475, 19.562], [-16.321, -6.498, 19.562], [-12.734, -8.521, 19.562], [-21.38, -7.004, 19.562], [-17.792, -9.027, 19.562], [-14.205, -11.05, 19.562], [-18.022, 2.859, 19.562], [-14.435, 0.836, 19.562], [-10.848, -1.187, 19.562], [-19.494, 0.33, 19.562], [-15.906, -1.693, 19.562], [-12.319, -3.716, 19.562], [-20.965, -2.199, 19.562], [-17.378, -4.222, 19.562], [-13.791, -6.245, 19.562], [-22.437, -4.728, 19.562], [-18.85, -6.751, 19.562], [-15.263, -8.774, 19.562], [-18.758, 1.595, 21.645], [-15.171, -0.428, 21.645], [-11.584, -2.452, 21.645], [-20.23, -0.934, 21.645], [-16.642, -2.957, 21.645], [-13.055, -4.981, 21.645], [-21.701, -3.463, 21.645], [-18.114, -5.486, 21.645], [-14.527, -7.51, 21.645], [-23.173, -5.992, 21.645], [-19.586, -8.015, 21.645], [-15.999, -10.038, 21.645], [-16.228, 1.848, 21.645], [-12.641, -0.176, 21.645], [-19.815, 3.871, 21.645], [-17.7, -0.681, 21.645], [-14.113, -2.704, 21.645], [-21.287, 1.342, 21.645], [-19.172, -3.21, 21.645], [-15.585, -5.233, 21.645], [-11.998, -7.257, 21.645], [-20.644, -5.739, 21.645], [-17.056, -7.762, 21.645], [-13.47, -9.786, 21.645]]}, "notes_on_the_results": {"warnings": ["The ceramic's highest atom, from which the height is taken, is one O that stands 0.88 Å higher than the top of the bare face. It needn't have risen alone."]}, "run_times": ["search of a film's placings with PET-MAD (192 atoms): 242 s on 16 vCPUs (AMD EPYC).", "r²SCAN+rVV10 relaxation of a slab in our DFT code (192 atoms): 995 s on 60 vCPUs (AMD EPYC).", "r²SCAN+rVV10 relaxation of a slab in our DFT code, 5 runs (96 atoms): 54 to 882 s each on 16 vCPUs (AMD EPYC, Intel Xeon).", "r²SCAN+rVV10 levels of a slab in our DFT code (192 atoms): 189 s on 60 vCPUs (AMD EPYC)."]}